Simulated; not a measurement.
{"formula": "Y4Ag3Zn", "space_group": "Pmm2", "property": "orbital make-up of the electronic states", "method": {"name": "r²SCAN, with Löwdin's projections of the states", "program": "our DFT code", "known_error": "In our tests on 61 crystals, our DFT code and VASP agreed within 0.05 eV on a centre and 1 point on a share nine times in ten, but another choice of orbitals often changes a share by 10 to 60% of itself, and typically moves a centre by 0.1 eV, or by 0.3 for an early metal's d and 0.7 for a metal's p."}, "notes": ["Our DFT code projects the states on free atoms' orbitals, made orthogonal by Löwdin's method, and our own script averages over energy, so counts and shares are approximate.", "A shell's centre is the mean energy of the middle 80% of its filled states, over all its element's atoms, and its marks are the means around their 10% and 90% points. Its count includes its share of the bonds, so a formally empty shell has one too.", "In our tests against measurement (in arXiv:1505.05245 and arXiv:2007.11150), r²SCAN put the d states of Zn and Cd 1.6 to 3.2 eV too high.", "Energies are from the Fermi level, and states are counted down to −12 eV, or −17 for Y 4d and Zn 3d. A shell may have gaps between its marks, so its centre is a mean and needn't be a level. Weight in a distant band can pull a mark far out, and the centre too.", "Densities of states are of both spins, and are converged to about 5%, except beside narrow peaks and in dips. Those at the Fermi level are averaged over about 0.1 eV, so beside a steep edge they take in its tail.", "The rest of the states lies in shells that aren't named, such as most elements' outer s, or in no orbital, as between the atoms. Most metals' empty p shells aren't projected on, so their neighbours' counts and shares take in part of that weight.", "The d shell of Y is wide enough to take in part of the neighbours' states, so its weight in the filled states and at the Fermi level can be too high."], "caution": "The crystal's structure or ground state is in some doubt; see the notes after the results.", "values": {"filled_shells": {"Y 4d": {"electrons_per_atom": 2.2, "centre_eV": -1.67, "lower_mark_eV": -5.1, "upper_mark_eV": -0.2}, "Ag 4d": {"electrons_per_atom": 9.7, "centre_eV": -5.41, "lower_mark_eV": -5.9, "upper_mark_eV": -4.8}, "Zn 3d": {"electrons_per_atom": 9.9, "centre_eV": -7.26, "lower_mark_eV": -7.3, "upper_mark_eV": -7.2}}, "states_at_the_fermi_level_per_eV_per_atom": 0.91, "mean_states_per_eV_per_atom_in_ranges_from_the_fermi_level": {"−1.5 to 0 eV": 0.64, "−0.3 to 0 eV": 0.89, "0 to 0.3 eV": 0.89, "0 to 1.5 eV": 0.95}, "shares_at_the_fermi_level_percent": {"Y 4d": 71, "Ag 4d": 2, "the rest": 27}, "states_at_the_fermi_level_per_eV_per_atom_of_its_element": {"Y 4d": 1.28, "Ag 4d": 0.045, "Zn 3d": 0.011}}, "structure": {"cell": {"a": 3.734, "b": 4.707, "c": 11.087}, "sites": [["Y", "1a", 0, 0, 0], ["Y", "1b", 0, 0.5, 0.2838], ["Y", "1c", 0.5, 0, 0.5001], ["Y", "1d", 0.5, 0.5, 0.7876], ["Ag", "1a", 0, 0, 0.7207], ["Ag", "1b", 0, 0.5, 0.5626], ["Ag", "1c", 0.5, 0, 0.2172], ["Zn", "1d", 0.5, 0.5, 0.0649]], "relaxed_in": "r²SCAN", "starting_structure": "a calculated one from the Alexandria database"}, "ground_state": {"method": "r²SCAN", "program": "our DFT code", "energy_above_hull_meV_per_atom": 41, "magnetic_order": "ferromagnetic", "kind_of_order_is_decided_in_this_method": false}, "notes_on_the_results": {"notes": ["Within 1.5 eV of the Fermi level the density of states, per eV and atom and averaged over about 0.1 eV, is highest (1.10) at +0.35 eV. Within 1.5 eV of the Fermi level it is lowest (0.40) at the lower end of that range.", "The remaining notes are on the crystal's structure and ground state.", "Another structure of this formula, one from Alexandria in space group P4/mmm, lies 40 meV per atom below the crystal.", "The magnetic order is undecided, since a rougher run with opposed spins, which are slight within the atomic spheres, ended near or below parallel spins and wasn't followed up. DFT often gives a metal weak moments that the real one lacks, so this one's may not be real."]}, "run_times": {"this_property": ["Our DFT code, r²SCAN single point with density of states, 2 runs (8 atoms, 1,512-point k-mesh for the density of states, spin-polarised): 4.0 min (320 k-points) and 4.2 min (840 k-points) on 16 vCPUs (Intel Xeon)."]}}